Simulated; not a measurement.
{"formula": "SrMn2CrF8", "space_group": "Cmmm", "property": "band gap", "method": {"name": "HSE06, without phonons or spin–orbit coupling", "program": "dft", "known_error": "In our tests on 44 magnetic insulators of 3d metals, HSE06 missed the measured gap, mostly an edge of absorption, by 0.7 eV on average, and was usually too wide."}, "notes": ["Whether the gap is direct is judged in the zone of the magnetic cell, which is twice as large as the crystal's primitive cell and folds its bands.", "Excitations within a partly filled d shell can absorb light far below this gap.", "The remaining notes are on the crystal's structure and ground state.", "r²SCAN+U can choose the wrong magnetic order, or give one to a crystal that really has none."], "structure": {"cell": {"a": 7.025, "b": 7.389, "c": 6.79}, "sites": [["Sr", "2a", 0, 0, 0], ["Mn", "4l", 0, 0.5, 0.2631], ["Cr", "2d", 0, 0, 0.5], ["F", "4i", 0, 0.327, 0], ["F", "4j", 0, 0.3159, 0.5], ["F", "8o", 0.1983, 0, 0.2843]], "relaxed_in": "r²SCAN+U (U = 1.7 eV on Mn and 1 eV on Cr)", "starting_structure": "a calculated one from the Alexandria database"}, "values": {"band_gap_eV": 3.18, "gap_type": "indirect", "least_direct_gap_eV": 3.38, "sizes_of_the_largest_moments_within_atomic_spheres_μB": {"Mn": 4.27, "Cr": 3.18}}, "ground_state": {"method": "r²SCAN+U", "program": "dft", "energy_above_hull_meV_per_atom": 78, "band_gap_eV": 1.79, "magnetic_order": "antiferromagnetic"}, "run_times": {"this_property": ["HSE06 single point with band energies (24 atoms, 18 k-points, bands at 5 k-points, spin-polarised): 49 s on 16 vCPUs (AMD EPYC)."]}}